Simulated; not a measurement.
{"defect": "a dangling bond on Si, backed by three Si (a centre of the Pb family)", "passivant": "N in place of the Si", "place": "0.9 Å into the Si from interface 1, Si(001) under Si₂N₂O", "stack": "Si₂N₂O on Si(001)", "series": ["one dangling bond's passivants (at H119, a dangling bond on Si, backed by three Si (a centre of the Pb family)) in a stack of Si₂N₂O on Si(001), by the passivant", "N in place of the Si on the dangling bonds in a stack of Si₂N₂O on Si(001)"], "model": "The clean cell has 244 atoms and is 11.5 × 11.5 Å in the plane. It repeats 18 Å of Si and 10 Å of amorphous Si₂N₂O, with no vacuum. In the plane the Si has r²SCAN's lattice constant (a = 5.444 Å). The film is one small, fully bonded network of about 2.9 g/cm³, which stands in for the glass. The channel's atoms with one, two and three bonds to O or N number 2, 6 and 1 at interface 1, and 2, 6 and 1 at interface 2. The cell is one of 48 networks that were annealed by switching bonds under a model of springs, with eight H atoms on chosen sorts of site. The learned potential PET-MAD relaxed the lowest, and r²SCAN chose among eight for a low energy, a clean gap, a small field in the channel and a usual density. The first choice broke bonds as it aged, and this is a later one. The cell was aged until 47 anneals and pushes with PET-MAD proposed nothing that r²SCAN put 0.01 eV lower. r²SCAN then relaxed its atoms and its period. A real interface has many local structures, and this is only one.", "method": "Plane-wave PAW DFT in our DFT code, with waves that fade out about a cutoff of 510 eV and end at 561, the one k-point (¼, ¼, ¼) and 0.01 eV of Gaussian smearing. The meta-GGA r²SCAN and the screened hybrid HSE06 each relaxed all the atoms, at a fixed lattice. The learned potential PET-MAD, which knows no charge, relaxed 10 starts of the bare defect and 17 with the passivant, and proposed their forms. Rough neutral single points, and then the relaxed states' orbitals, suggested which charges could be stable with the Fermi level between about -1.5 and 2.7 eV on HSE06's scale below. No charge past ±4 was tried, nor past ±2 in a cell that differs from the clean one only by an O atom or an added H. r²SCAN relaxed the likeliest forms, and any that were built by rule, with the charge +1, 0 or −1 when bare and +2, +1, 0, −1 or −2 with the passivant. HSE06 relaxed the lowest of them, and further starts. Each charge's lowest state was then solved again with a free spin and a search for lower electronic states. A charge counts only if it stays at the defect, and its periodic images are removed by this study's own solution of Komsa and Pasquarello's model for layered dielectrics. The single points are only of the charges that HSE06 holds. So small a cell can't show a shallow level. A layer's band edges are calculated apart, in the same functional on a k-mesh, and lined up by the potential at its inner atoms. They are the bulk material's, and lack a thin layer's confinement, though a monolayer's are those of the lone sheet. A crystal's have r²SCAN's shift from spin–orbit coupling, which nothing else has, and a glass's lie in the tails of its bands. No energy has vibrations or temperature.", "known_errors": "Against 10 measured activation energies of H₂'s reaction with dangling bonds and of the H's loss, with zero-point terms, HSE06 was 0.35 eV off on average (16% of their size). That missed our marks, but beat predicting no change between like cases. The others' mean misses were: HISS 0.36 eV (17%), r²SCAN 0.39 eV (18%). At the Si and Ge of a channel, its barriers counted from H₂ in the gas were on average 0.33 eV too low (21%), and its energies to free an H atom 0.48 eV too high (18%). Some of the measured barriers count from H₂ dissolved in the oxide, which could move that first error by 0.1 eV (6%) either way. Those are all in Si, SiGe, SiC or SiO₂, and no other material's, passivant's or step's energy was checked. r²SCAN's anharmonic X–H stretches were on average 2.6% from 12 measured ones, some of them on free surfaces. That failed our check, as it did no better between like cases than predicting no change. Against 10 measured levels of dangling bonds at Si and SiC under SiO₂, HSE06 was 0.58 eV off on average (28% of the gap). That failed our check, as it did no better between like cases than predicting no change. On Si its +1/0 levels were on average 0.31 eV too low (28%), and its 0/−1 levels 0.13 eV too high (12%). On SiC those of a C adatom over a second-layer C, which may not be the measured centre, were 2.01 eV too high (62%). Against 46 measured levels of main-group defects in bulk crystals, placed in the middle of such stacks' channels, HSE06 gave a value for 43, and was 0.13 eV off on average (7% of the gap). That missed our marks, but beat predicting no change between like cases. Against 24 measured levels of transition metals placed likewise, HSE06 was 0.18 eV off on average (13% of the gap). That passed our check. Against 9 measured levels in insulators, which are less surely assigned, HSE06 gave a value for 7, and was 0.54 eV off on average (8% of the insulator's calculated gap), mostly too low. That missed our marks, but beat predicting no change between like cases. Against 36 measured valence offsets at insulators, HSE06 was 0.73 eV off on average (36% of their size), mostly too low. That missed our marks, but beat predicting no change between like cases. HSE06's isotropic hyperfine couplings were a median of 22% from 9 measured ones. That missed our marks, but beat predicting no change between like cases. A 4×4 k-mesh moved r²SCAN's formation energies of seven defects by up to 0.03 eV (about 1%) in a stack on Si that is 12 Å wide, and a Si vacancy's by 0.18 eV (about 5%) in one of 11 Å. The search for forms had one round unless the method says two, and it can miss a lower one, above all in a glass. After one round, a harder search put some charge over 0.1 eV lower in r²SCAN in 18 of 70 random defects, by 0.55 eV on average (19% of those formation energies) and up to 1.3. After two, a third round did so in 8 of 50 others, by 0.47 eV on average (23% of those formation energies) and up to 1.0. A state with fewer than two unpaired electrons had our DFT code's light search for lower electronic states, and its standard one lowered none of 180 such states. In 139 defects, VASP's r²SCAN levels on the same structures differed by 0.02 eV on average (0.8% of the first layer's HSE06 gap). In 73 cases drawn at random, a wider search from another seed found a passivated form over 0.1 eV lower in r²SCAN for 21, by up to 3.44 eV (74% of its binding energy). In 69 cases, VASP's r²SCAN binding energy on the same structures differed by 0.03 eV on average (0.5%).", "notes": ["With the passivant: At a level outside the gap of Si, one of the two charges would in time give its carrier to those bands. It stays at the defect here, since this thin cell's gap is wider or its own atoms hold it."], "conventions": "Edges, levels and orbitals count from each functional's own valence edge of Si, where that layer comes nearest to the bare defect. A built-in field makes that edge vary with depth, which moves any energy that changes the charge. A binding energy is what it takes to remove the passivant, and a reaction energy is negative where passivation gives energy off. A solid element has its r²SCAN structure, a dense k-mesh, and no spin unless it's Cr, Mn, Fe, Co or Ni. An energy at an edge or at mid-gap has the Fermi level there in Si, and each defect in its lowest held charge. Atoms keep their numbers in the clean stack, added ones follow those, and z runs across the layers. Each near atom is at its periodic image nearest the defect, so a bond may cross the cell's edge. An IAO charge is an atom's charge in our DFT code's intrinsic atomic orbitals.", "band_edges_eV": {"HSE06": {"Si": {"valence": 0.0, "conduction": 1.13}, "amorphous Si₂N₂O": {"valence": -1.5, "conduction": 3.51}}, "HISS": {"Si": {"valence": 0.0, "conduction": 1.41}, "amorphous Si₂N₂O": {"valence": -1.79, "conduction": 4.09}}, "TASK": {"Si": {"valence": 0.0, "conduction": 1.0}, "amorphous Si₂N₂O": {"valence": -1.39, "conduction": 3.91}}, "r²SCAN": {"Si": {"valence": 0.0, "conduction": 0.76}, "amorphous Si₂N₂O": {"valence": -1.14, "conduction": 2.93}}, "G₀W₀ from HSE06, in the bulk crystal, on HSE06's scale, with no like correction to the defect's levels": {"known_error": "G₀W₀'s edges aren't shown to be better than the hybrids'. It has no vertex terms or vibrations, its gap of Si is 1.41 eV, or 26% over the 1.12 measured at room temperature, and a start from r²SCAN made seven crystals' gaps 6 to 15% narrower.", "Si": {"valence": -0.55, "conduction": 0.86}}}, "reaction_energy_at_mid-gap_eV": {"exchanging atoms with N₂ molecules and Si": {"HSE06": 0.41, "HISS": 0.38, "r²SCAN": 0.29}}, "effect on the gap of Si": {"bare, it has a deep level in the gap; with the passivant, it has a deep level in the gap": ["HSE06", "HISS", "TASK"], "bare, it is neutral across the gap; with the passivant, it has a deep level in the gap": ["r²SCAN"]}, "lowest_held_charges_as_the_Fermi_level_rises_through_that_gap": {"bare": {"HSE06": ["+1", "0", "−1"], "HISS": ["+1", "0", "−1"], "TASK": ["0", "−1"], "r²SCAN": ["0"]}, "passivated": {"HSE06": ["+1", "0", "−1"], "HISS": ["+1", "0", "−1"], "TASK": ["+1", "0", "−1"], "r²SCAN": ["+1", "0", "−1"]}}, "charge_transition_levels_eV": {"bare": {"+1/0": {"HSE06": 0.13, "HISS": 0.19, "TASK": -0.1, "r²SCAN": -0.09}, "0/−1": {"HSE06": 1.1, "HISS": 1.4, "TASK": 0.98, "r²SCAN": 0.86}}, "passivated": {"+2/+1": {"HSE06": -0.14, "HISS": -0.09, "TASK": -0.36}, "+1/0": {"HSE06": 0.57, "HISS": 0.88, "TASK": 0.39, "r²SCAN": 0.35}, "0/−1": {"HSE06": 0.93, "HISS": 1.02, "TASK": 0.53, "r²SCAN": 0.56}, "−1/−2": {"HSE06": 1.17, "HISS": 1.53, "TASK": 1.03, "r²SCAN": 0.92}}}, "agreement_of_the_functionals": {"all_give_the_reaction_with_the_elements_one_sign": true}, "bare_at_mid-gap_in_HSE06": [{"charge": "0", "net_spin_moment_mu_B": 1, "atoms": [{"atom": "Si115", "bonds_angstrom": {"Si100": 2.343, "Si106": 2.411, "Si118": 2.439}, "bond_angles_degrees": [103.2, 111.0, 120.8], "iao_charge": -0.06, "iao_charge_in_the_clean_stack": 0.1}], "largest_move_of_a_host_atom_angstrom": {"within 5 Å": 0.09, "beyond": 0.03}, "hirshfeld_spins": {"Si115": 0.55}, "hyperfine_couplings_MHz": [{"atom": "Si115", "isotope": "Si-29", "isotropic": -267.2, "principal_values": [-408.2, -197.5, -195.8]}, {"atom": "Si116", "isotope": "Si-29", "isotropic": -53.7, "principal_values": [-65.4, -48.3, -47.5]}, {"atom": "Si92", "isotope": "Si-29", "isotropic": -43.7, "principal_values": [-52.2, -40.2, -38.8]}, {"atom": "Si118", "isotope": "Si-29", "isotropic": 21.0, "principal_values": [14.1, 23.5, 25.5]}], "localised_orbitals": [{"eV": -0.04, "spin": "up", "filling": 1.0, "share_on_the_near_atoms": 0.67, "largest_shares": {"Si115": 0.33, "Si116": 0.06, "Si118": 0.05}}, {"eV": 1.51, "spin": "down", "filling": 0.0, "share_on_the_near_atoms": 0.41, "largest_shares": {"Si115": 0.21}}], "included_correction_for_periodic_images_eV": 0.0}], "passivated_in_HSE06": [{"charge": "+2", "net_spin_moment_mu_B": 0, "atoms": [{"atom": "N245", "bonds_angstrom": {"Si118": 1.604, "Si100": 1.74}, "bond_angles_degrees": [140.6], "iao_charge": -1.05}, {"atom": "Si116", "bonds_angstrom": {"N156": 1.776, "N173": 1.89, "Si107": 2.311, "Si101": 2.427}, "bond_angles_degrees": [86.2, 99.0, 113.1, 117.5, 117.6, 119.4], "iao_charge": 0.74, "iao_charge_in_the_clean_stack": 0.33}, {"atom": "Si118", "bonds_angstrom": {"N245": 1.604, "N138": 1.676, "N173": 1.79}, "bond_angles_degrees": [103.3, 118.5, 138.1], "iao_charge": 1.41, "iao_charge_in_the_clean_stack": 0.82}], "new_bonds_angstrom": {"Si100–N245": 1.74, "Si116–N173": 1.89, "Si118–N245": 1.6}, "broken_bonds_angstrom": {"Si116–Si118": 2.73}, "largest_move_of_a_host_atom_angstrom": {"within 5 Å": 1.62, "beyond": 0.24}, "localised_orbitals": [{"eV": 0.08, "spin": "both", "filling": 0.0, "share_on_the_near_atoms": 0.51, "largest_shares": {"Si106": 0.41}}], "included_correction_for_periodic_images_eV": 0.25}, {"charge": "+1", "net_spin_moment_mu_B": 1, "atoms": [{"atom": "N245", "bonds_angstrom": {"Si118": 1.597, "Si100": 1.737}, "bond_angles_degrees": [142.1], "iao_charge": -1.04}, {"atom": "Si106", "bonds_angstrom": {"Si114": 2.311, "Si99": 2.313, "Si98": 2.342}, "bond_angles_degrees": [108.3, 113.4, 113.6], "iao_charge": -0.06, "iao_charge_in_the_clean_stack": -0.05}, {"atom": "Si116", "bonds_angstrom": {"N156": 1.779, "N173": 1.894, "Si107": 2.309, "Si101": 2.43}, "bond_angles_degrees": [86.0, 99.4, 112.7, 117.4, 118.4, 118.9], "iao_charge": 0.73, "iao_charge_in_the_clean_stack": 0.33}, {"atom": "Si118", "bonds_angstrom": {"N245": 1.597, "N138": 1.677, "N173": 1.79}, "bond_angles_degrees": [103.4, 119.8, 136.8], "iao_charge": 1.4, "iao_charge_in_the_clean_stack": 0.82}], "new_bonds_angstrom": {"Si100–N245": 1.74, "Si116–N173": 1.89, "Si118–N245": 1.6}, "broken_bonds_angstrom": {"Si116–Si118": 2.72}, "largest_move_of_a_host_atom_angstrom": {"within 5 Å": 1.61, "beyond": 0.24}, "hirshfeld_spins": {"Si106": 0.53}, "hyperfine_couplings_MHz": [{"atom": "Si106", "isotope": "Si-29", "isotropic": -269.5, "principal_values": [-403.7, -202.6, -202.1]}, {"atom": "Si87", "isotope": "Si-29", "isotropic": -31.9, "principal_values": [-41.9, -27.6, -26.4]}, {"atom": "Si86", "isotope": "Si-29", "isotropic": -23.7, "principal_values": [-34.1, -18.8, -18.1]}, {"atom": "Si114", "isotope": "Si-29", "isotropic": 21.2, "principal_values": [16.5, 22.8, 24.4]}], "localised_orbitals": [{"eV": 0.95, "spin": "down", "filling": 0.0, "share_on_the_near_atoms": 0.51, "largest_shares": {"Si106": 0.36}}], "included_correction_for_periodic_images_eV": 0.08, "near_atoms_angstrom": {"N245": [-0.09, 0.0, -0.08], "Si118": [-0.2, 1.23, 0.93], "Si100": [0.93, -0.66, -1.33], "N173": [-1.68, 2.24, 0.94], "N138": [0.77, 1.95, 2.09], "Si109": [2.97, -0.42, -0.2], "H174": [-2.49, 1.64, 0.75], "N157": [2.96, 1.24, 0.53], "O237": [2.73, -1.57, 0.98], "Si92": [0.96, 0.9, -3.06], "Si101": [0.92, 2.83, -1.67], "Si116": [-1.22, 3.24, -0.59], "Si216": [2.44, 1.47, 2.17], "Si106": [-2.79, -1.27, -1.87], "N136": [-2.07, -2.01, 2.39], "Si93": [0.94, -2.9, -2.68], "Si110": [2.95, 2.8, -0.43], "Si98": [-2.82, 0.7, -3.13], "Si107": [-3.02, 2.72, -1.94], "Si114": [-4.51, -1.4, -0.33], "N156": [-1.34, 4.67, 0.46], "Si99": [-2.83, -3.19, -3.17]}}, {"charge": "0", "net_spin_moment_mu_B": 0, "atoms": [{"atom": "N245", "bonds_angstrom": {"Si118": 1.585, "Si100": 1.733}, "bond_angles_degrees": [146.2], "iao_charge": -1.04}, {"atom": "Si116", "bonds_angstrom": {"N156": 1.782, "N173": 1.898, "Si107": 2.311, "Si101": 2.434}, "bond_angles_degrees": [85.6, 100.2, 112.2, 117.0, 118.3, 119.6], "iao_charge": 0.72, "iao_charge_in_the_clean_stack": 0.33}, {"atom": "Si118", "bonds_angstrom": {"N245": 1.585, "N138": 1.674, "N173": 1.791}, "bond_angles_degrees": [104.0, 121.9, 134.0], "iao_charge": 1.39, "iao_charge_in_the_clean_stack": 0.82}], "new_bonds_angstrom": {"Si100–N245": 1.73, "Si116–N173": 1.9, "Si118–N245": 1.59}, "broken_bonds_angstrom": {"Si116–Si118": 2.72}, "largest_move_of_a_host_atom_angstrom": {"within 5 Å": 1.59, "beyond": 0.26}, "localised_orbitals": [{"eV": 0.22, "spin": "both", "filling": 1.0, "share_on_the_near_atoms": 0.5, "largest_shares": {"Si106": 0.35, "Si99": 0.06}}], "included_correction_for_periodic_images_eV": -0.02}, {"charge": "−1", "net_spin_moment_mu_B": 1, "atoms": [{"atom": "N245", "bonds_angstrom": {"Si118": 1.675, "Si100": 1.677}, "bond_angles_degrees": [137.9], "iao_charge": -1.1}, {"atom": "Si106", "bonds_angstrom": {"Si99": 2.32, "Si114": 2.322, "Si98": 2.351}, "bond_angles_degrees": [107.3, 113.2, 114.1], "iao_charge": -0.05, "iao_charge_in_the_clean_stack": -0.05}], "new_bonds_angstrom": {"Si100–N245": 1.68, "Si118–N245": 1.68}, "largest_move_of_a_host_atom_angstrom": {"within 5 Å": 0.67, "beyond": 0.21}, "hirshfeld_spins": {"Si106": 0.52}, "hyperfine_couplings_MHz": [{"atom": "Si106", "isotope": "Si-29", "isotropic": -300.8, "principal_values": [-431.9, -235.5, -234.9]}, {"atom": "Si87", "isotope": "Si-29", "isotropic": -39.2, "principal_values": [-48.2, -35.5, -33.9]}, {"atom": "Si114", "isotope": "Si-29", "isotropic": 21.6, "principal_values": [17.4, 22.9, 24.5]}, {"atom": "N245", "isotope": "N-14", "isotropic": 12.6, "principal_values": [10.0, 10.7, 17.0]}], "localised_orbitals": [{"eV": 0.28, "spin": "up", "filling": 1.0, "share_on_the_near_atoms": 0.53, "largest_shares": {"Si106": 0.23, "N245": 0.1, "Si100": 0.04, "Si116": 0.04}}], "included_correction_for_periodic_images_eV": 0.09}, {"charge": "−2", "net_spin_moment_mu_B": 0, "atoms": [{"atom": "N245", "bonds_angstrom": {"Si118": 1.661, "Si100": 1.674}, "bond_angles_degrees": [139.7], "iao_charge": -1.11}], "new_bonds_angstrom": {"Si100–N245": 1.67, "Si118–N245": 1.66}, "largest_move_of_a_host_atom_angstrom": {"within 5 Å": 0.69, "beyond": 0.23}, "localised_orbitals": [{"eV": 0.9, "spin": "both", "filling": 1.0, "share_on_the_near_atoms": 0.55, "largest_shares": {"Si106": 0.34, "N245": 0.08, "Si99": 0.06}}], "included_correction_for_periodic_images_eV": 0.27}], "higher_forms_with_the_passivant": {"charge +1": {"r²SCAN": [{"eV_higher": 0.9, "net_spin_moment_mu_B": 1, "new_bonds_angstrom": {"Si100–N245": 1.71, "Si118–N245": 1.67}}]}, "charge 0": {"HSE06": [{"eV_higher": 0.17, "net_spin_moment_mu_B": 0, "new_bonds_angstrom": {"Si100–N245": 1.85, "Si106–N245": 1.91, "Si118–N245": 1.95}}], "r²SCAN": [{"eV_higher": 0.15, "net_spin_moment_mu_B": 0, "new_bonds_angstrom": {"Si100–N245": 1.85, "Si106–N245": 1.92, "Si118–N245": 1.95}}, {"eV_higher": 0.32, "net_spin_moment_mu_B": 0, "new_bonds_angstrom": {"Si100–N245": 1.73, "Si106–N245": 1.74}}, {"eV_higher": 0.38, "net_spin_moment_mu_B": 0, "new_bonds_angstrom": {"Si100–N245": 1.69, "Si118–N245": 1.7}}]}}, "charges_tried_and_not_held_with_the_passivant": {"r²SCAN": {"+2": "a hole lay in the stack's own filled states, wholly or in part"}}, "run_times": ["r²SCAN relaxation in our DFT code, 4 runs (243 to 244 atoms): 43 to 193 s each on 16 vCPUs (AMD EPYC, Intel Xeon).", "search of the defect's forms with the learned potential PET-MAD, 2 runs (243 atoms): 223 to 294 s each on 16 vCPUs (AMD EPYC, Intel Xeon).", "r²SCAN single point with a search for lower states in our DFT code, 4 runs (243 to 244 atoms): 87 to 298 s each on 16 vCPUs (AMD EPYC, Intel Xeon).", "r²SCAN rough single points on the proposed forms in our DFT code, 3 runs (243 atoms): 18 to 70 s each on 16 vCPUs (AMD EPYC, Intel Xeon).", "HSE06 relaxation in our DFT code, 4 runs (243 to 244 atoms): 241 to 721 s each on 16 vCPUs (AMD EPYC, Intel Xeon).", "HSE06 single point with a search for lower states in our DFT code, 4 runs (243 to 244 atoms): 364 to 459 s each on 32 vCPUs (AMD EPYC).", "HISS single point with a search for lower states in our DFT code, 3 runs (243 atoms): 41 to 49 s each on one H200.", "HISS single point with a search for lower states in our DFT code (244 atoms): 365 s on 32 vCPUs (AMD EPYC).", "TASK single point with a search for lower states in our DFT code, 4 runs (243 to 244 atoms): 88 to 251 s each on 16 vCPUs (AMD EPYC, Intel Xeon).", "r²SCAN relaxation in our DFT code, 13 runs (243 to 244 atoms): 10 to 23 s each on one H100.", "r²SCAN single point with a search for lower states in our DFT code, 5 runs (243 atoms): 11 to 23 s each on one H100.", "HSE06 relaxation in our DFT code, 6 runs (243 atoms): 14 to 24 s each on one H100.", "HSE06 single point with a search for lower states in our DFT code, 5 runs (243 atoms): 30 to 43 s each on one H100.", "HISS single point with a search for lower states in our DFT code, 5 runs (243 atoms): 47 to 79 s each on one H100.", "TASK single point with a search for lower states in our DFT code, 5 runs (243 atoms): 11 to 27 s each on one H100."]}